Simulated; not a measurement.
{"material": "amorphous Si₄₇C₃₀N₁₇H₆ at 2.497 g/cm³", "family": "covalent amorphous films", "design": {"base": "Si", "second": "H", "second_percent": 6, "third": "N", "third_percent": 17, "fourth": "C", "fourth_percent": 30, "packing": 94}, "nominal_atomic_percent": {"C": 30.0, "H": 6.0, "N": 17.0, "Si": 47.0}, "method": "One cell of this glass, which learned potentials quenched from the melt and DFT then relaxed. One cell's values scatter about the glass's. Springs hindered gas molecules from forming while it was hot, and where there is Si they also hinder any O from bonding to C or H. The density is an input. So fast a quench leaves far more dangling bonds than a real film has, and the composition may really crystallise or unmix. VASP then calculated the cells in r²SCAN+rVV10 at one k-point, without spin. A learned potential proposes how the ions follow a strain or a field, and directions in which it slides are pinned. That can leave one cell's modulus a fifth too high. The moduli are Voigt's averages, an upper bound. Neighbours are counted within 0.4 Å of the sum of their covalent radii but not across four-membered rings, and their means are over the atoms other than hydrogen. The mean bond length averages each kind of bond's median, and leaves out bonds to hydrogen. The formation energy is from the elements' crystals and molecules, with no correction. The electrons' responses are plain r²SCAN's. The spectrum is of independent electrons on a finer mesh, with the empty bands raised by HSE06's shift. The index is at 633 nm, from ε∞ in a finite field, with that spectrum's dispersion.", "check_against_measurements": {"summary": "Against measurements on deposited films, at their measured densities, this method's mean error, and its root-mean-square error in a change, were: Young's modulus 15% high and 31% (9 cases, and 4 with no value); index 31% high and 76% (10 cases, and 7 with no value); dielectric constant κ 4% low and 23% (13 cases, and 1 with no value). Over amorphous materials of all sorts, they were 1% high and 2% for 50 bond lengths, and 1% high and 13% for 53 coordination numbers. The index did no better than predicting no change. No formation energy or thermal conductivity was compared.", "properties": {"Young's modulus": {"bar": "missed, with an error in a change of 31%, against a bar of 22% and 143% for predicting no change", "least_change_taken_as_resolved": "37%"}, "dielectric constant κ": {"bar": "missed, with an error in a change of 23%, against a bar of 15% and 40% for predicting no change", "least_change_taken_as_resolved": "27%"}, "mean bond length": {"bar": "missed, with an error in a change of 2.7% among films, against a bar of 2% and 22% for predicting no change", "least_change_taken_as_resolved": "4%"}, "mean coordination number": {"bar": "missed, with an error in a change of 13% (15% among films), against a bar of 10% and 69% for predicting no change", "least_change_taken_as_resolved": "17%"}}, "failed": {"refractive index": "an error in a change of 76%, against a bar of 3.5% and 18% for predicting no change"}}, "atoms_in_the_cell": {"C": 32, "H": 6, "N": 18, "Si": 50}, "density_g_per_cm3": 2.497, "youngs_modulus_gpa": 208.492, "mean_coordination": 3.75, "mean_bond_length_angstrom": 1.904, "formation_energy_ev_per_atom": -0.151, "pressure_gpa": -10.243, "bulk_modulus_gpa": 97.375, "shear_modulus_gpa": 91.192, "failures": [], "structure_from_the_learned_potential": {"cubic_cell_side_angstrom": 11.082, "positions_angstrom": {"C": [[6.164, 2.207, 10.954], [1.336, 7.938, 6.505], [10.268, 9.463, 10.472], [3.331, 10.161, 2.798], [4.877, 0.807, 4.74], [4.747, 10.675, 7.671], [0.509, 6.882, 9.388], [8.626, 2.338, 8.757], [9.039, 1.145, 0.409], [9.988, 6.719, 1.046], [9.227, 8.594, 4.627], [4.644, 9.601, 10.459], [3.778, 4.064, 10.158], [8.847, 9.555, 2.093], [2.973, 2.118, 6.802], [8.063, 3.949, 1.63], [4.925, 3.718, 1.822], [10.482, 4.033, 10.711], [7.194, 10.118, 6.008], [9.281, 5.284, 4.083], [7.456, 10.717, 9.204], [0.349, 2.068, 8.487], [0.734, 7.339, 3.583], [6.987, 1.006, 2.738], [6.276, 5.693, 10.993], [1.812, 5.354, 0.905], [0.854, 0.162, 1.294], [10.94, 2.955, 2.215], [1.864, 8.364, 0.641], [6.797, 3.463, 4.41], [2.325, 10.649, 5.836], [0.812, 8.937, 3.384]], "H": [[2.147, 2.918, 0.703], [4.004, 4.764, 6.709], [2.406, 5.703, 5.165], [4.805, 9.605, 7.393], [6.727, 9.121, 6.012], [4.987, 4.126, 2.832]], "N": [[6.884, 1.61, 6.655], [3.421, 1.389, 9.499], [7.422, 6.935, 2.495], [10.574, 0.408, 3.723], [6.149, 9.24, 3.526], [9.675, 8.908, 7.633], [9.801, 0.327, 6.381], [2.037, 9.732, 8.899], [5.552, 3.158, 8.279], [4.783, 7.741, 1.568], [8.852, 6.072, 9.267], [3.493, 6.764, 10.122], [7.417, 8.147, 10.991], [2.161, 1.549, 3.656], [3.409, 8.11, 4.366], [2.499, 4.127, 9.333], [7.925, 4.469, 6.906], [10.103, 6.335, 6.585]], "Si": [[10.528, 0.02, 0.285], [2.38, 9.57, 4.307], [10.022, 0.989, 8.037], [9.028, 9.721, 6.173], [6.455, 3.998, 0.691], [9.317, 5.23, 7.721], [10.97, 7.506, 7.529], [5.827, 2.319, 5.404], [4.416, 3.346, 6.849], [7.236, 2.941, 7.692], [0.96, 8.67, 10.084], [3.367, 4.196, 0.871], [3.735, 0.826, 3.165], [0.914, 6.862, 1.665], [10.147, 6.846, 4.807], [7.297, 6.682, 9.715], [10.188, 5.928, 10.405], [9.495, 2.963, 0.915], [6.499, 9.82, 10.631], [7.782, 1.338, 10.089], [1.887, 9.464, 7.176], [9.175, 8.437, 0.63], [2.153, 2.361, 8.556], [6.367, 10.834, 4.306], [1.781, 1.436, 5.435], [8.691, 5.695, 2.294], [1.752, 9.755, 1.838], [4.509, 8.711, 3.047], [7.897, 4.55, 5.185], [10.24, 9.759, 3.436], [0.783, 3.84, 0.859], [3.87, 0.475, 6.327], [3.728, 8.156, 0.121], [9.337, 10.045, 8.941], [9.964, 3.334, 3.839], [5.409, 1.792, 1.706], [10.557, 1.321, 5.207], [6.338, 7.095, 1.125], [7.763, 8.514, 3.291], [2.068, 7.119, 4.947], [10.236, 3.363, 8.958], [2.02, 5.798, 9.96], [7.797, 2.705, 3.133], [4.771, 2.539, 9.722], [4.809, 5.657, 9.764], [0.659, 1.289, 2.691], [7.843, 11.036, 1.431], [5.821, 6.695, 7.885], [6.596, 0.03, 7.461], [3.712, 10.678, 9.273]]}}, "structure_relaxed_by_dft": {"cubic_cell_side_angstrom": 11.082, "positions_angstrom": {"C": [[6.172, 2.198, 10.954], [1.357, 7.928, 6.506], [10.276, 9.459, 10.491], [3.338, 10.166, 2.789], [4.877, 0.814, 4.729], [4.75, 10.665, 7.661], [0.508, 6.878, 9.386], [8.628, 2.348, 8.757], [9.048, 1.147, 0.407], [9.978, 6.717, 1.056], [9.226, 8.573, 4.625], [4.637, 9.575, 10.444], [3.78, 4.053, 10.153], [8.837, 9.557, 2.102], [2.981, 2.124, 6.802], [8.056, 3.944, 1.612], [4.916, 3.716, 1.82], [10.489, 4.033, 10.72], [7.205, 10.126, 5.991], [9.268, 5.262, 4.085], [7.461, 10.707, 9.201], [0.348, 2.097, 8.467], [0.744, 7.318, 3.588], [6.991, 1.014, 2.747], [6.275, 5.702, 10.994], [1.815, 5.367, 0.887], [0.874, 0.171, 1.277], [10.93, 2.951, 2.214], [1.861, 8.353, 0.641], [6.765, 3.481, 4.401], [2.323, 10.658, 5.835], [0.814, 8.918, 3.387]], "H": [[2.201, 2.91, 0.778], [4.009, 4.783, 6.762], [2.447, 5.668, 5.177], [4.798, 9.604, 7.342], [6.732, 9.128, 5.972], [4.987, 4.136, 2.83]], "N": [[6.885, 1.612, 6.651], [3.421, 1.383, 9.488], [7.413, 6.923, 2.503], [10.592, 0.398, 3.73], [6.159, 9.247, 3.522], [9.703, 8.907, 7.636], [9.808, 0.315, 6.389], [2.035, 9.724, 8.893], [5.555, 3.169, 8.276], [4.776, 7.743, 1.576], [8.834, 6.071, 9.27], [3.5, 6.75, 10.129], [7.415, 8.155, 11.009], [2.158, 1.551, 3.656], [3.404, 8.118, 4.362], [2.498, 4.114, 9.331], [7.905, 4.491, 6.905], [10.11, 6.321, 6.583]], "Si": [[10.537, 0.024, 0.276], [2.375, 9.575, 4.308], [10.024, 1.002, 8.045], [9.041, 9.712, 6.162], [6.449, 4.002, 0.688], [9.309, 5.23, 7.728], [10.98, 7.496, 7.528], [5.828, 2.322, 5.395], [4.412, 3.361, 6.847], [7.243, 2.946, 7.69], [0.966, 8.671, 10.084], [3.345, 4.174, 0.877], [3.731, 0.828, 3.165], [0.905, 6.877, 1.662], [10.147, 6.83, 4.806], [7.298, 6.726, 9.747], [10.186, 5.931, 10.411], [9.492, 2.968, 0.895], [6.497, 9.828, 10.631], [7.787, 1.337, 10.086], [1.881, 9.471, 7.161], [9.182, 8.436, 0.647], [2.154, 2.369, 8.548], [6.38, 10.853, 4.29], [1.793, 1.434, 5.439], [8.687, 5.683, 2.289], [1.751, 9.749, 1.834], [4.506, 8.716, 3.059], [7.853, 4.576, 5.175], [10.241, 9.753, 3.431], [0.773, 3.867, 0.887], [3.88, 0.477, 6.319], [3.716, 8.142, 0.131], [9.342, 10.041, 8.95], [9.949, 3.31, 3.839], [5.404, 1.791, 1.713], [10.568, 1.311, 5.211], [6.324, 7.091, 1.147], [7.766, 8.499, 3.295], [2.092, 7.095, 4.955], [10.228, 3.37, 8.968], [2.019, 5.783, 9.961], [7.799, 2.715, 3.136], [4.775, 2.527, 9.72], [4.808, 5.635, 9.776], [0.664, 1.289, 2.676], [7.848, 11.044, 1.433], [5.753, 6.796, 7.914], [6.599, 0.029, 7.456], [3.699, 10.666, 9.258]]}}, "run_times": ["melt and quenches on learned NEPs in LAMMPS, and an anneal on PET-MAD-S 1.6, 6 runs (103 to 106 atoms): 2,442 to 6,122 s each on 4 vCPUs (AMD EPYC, Intel Xeon).", "r²SCAN+rVV10 relaxation in VASP, 5 runs (103 to 106 atoms): 275 to 820 s each on 16 vCPUs (AMD EPYC, Intel Xeon).", "r²SCAN response to a field in VASP, 3 runs (103 to 106 atoms): 947 to 2,334 s each on 16 vCPUs (AMD EPYC).", "r²SCAN+rVV10 force constants in VASP, 3 runs (103 to 106 atoms): 344 to 844 s each on 16 vCPUs (AMD EPYC, Intel Xeon).", "r²SCAN+rVV10 elastic constants in VASP, 5 runs (103 to 106 atoms): 440 to 876 s each on 16 vCPUs (AMD EPYC, Intel Xeon).", "HSE06 levels in VASP, 3 runs (103 to 106 atoms): 63 to 235 s each on 16 vCPUs (AMD EPYC, Intel Xeon).", "r²SCAN optical spectrum in VASP, 3 runs (103 to 106 atoms): 256 to 356 s each on 16 vCPUs (AMD EPYC).", "r²SCAN response to a field in VASP (again, by damped steps, as the Born charges had missed their sum rule), 2 runs (103 to 106 atoms): 1,884 to 3,935 s each on 16 vCPUs (AMD EPYC)."]}